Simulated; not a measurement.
{"property": "how strain changes a hop's barrier", "host": "rock-salt MgO", "formula": "MgO", "defect": "an interstitial Pt", "symbol": "Pt_i", "method": "Plane-wave PAW DFT, in a supercell of 160 sites with one k-point away from Γ, Gaussian smearing of 0.01 eV and no symmetry, at 0 K and without vibrations, dispersion or spin–orbit coupling. The starts are the lowest form and the highest saddle of the lowest path for long-range travel that a search with elastic bands had found in r²SCAN, without strain and with an older build. r²SCAN relaxed the atoms to 0.005 eV/Å without strain, and to 0.01 at each strain of the series. The saddle, to twice those forces, came from a minimum-mode search that tested its curvature and order once but not its ends, and was mostly followed by relaxations across that mode and our own Newton steps along it. HSE06 and PBEsol each moved the atoms again, without strain. Each method has its own lattice and elastic constants, and its cutoff's middle is 570 eV in r²SCAN, 510 eV in HSE06 and 510 eV in PBEsol. Each relaxed cell was searched for lower electronic states. A strained one starts from the unstrained structure and magnetic order, so another form may come lower under strain. Dipoles come from the stress less the perfect supercell's, averaged over the defect's own symmetry.", "known_error": "This kind missed its check against measurements. The main methods missed five measured migration volumes, all small, by 93% of their mean size on average. Only one was in a host with a gap, germanium, where r²SCAN has the right sign but over twice the size. No saddle's anisotropy was checked. A migration volume can depend on the supercell's size, mostly in oxides and Ge. In r²SCAN a larger supercell changed 13 of 77 migration volumes by over 10% and 0.5 Å³, with a median of 19% among those. Ten of them were among the 32 in oxides, and two among the five in Ge.", "definitions": "Strain and stress are positive in tension. The conventional cell's a lies along x and its b in the plane of x and y, and tensors are listed as xx, yy, zz, yz, xz and xy. The elastic dipole is minus the formation energy's slope in the strain, with the atoms' chemical potentials fixed. The relaxation volume is that energy's slope in the pressure, where 1 Å³ is 6.24 meV/GPa. It's the crystal's change of volume at a fixed number of sites. An atom's listed neighbours are only its nearest, and may leave out bonds that are over about a tenth longer. The barrier is the saddle's energy over the lowest form's, which needn't lie beside it, and leaves out the defect's formation. The migration dipole is the saddle's less the mean over the lowest form's orientations, and a positive migration volume means that pressure raises the barrier. Under biaxial strain the crystal is a film on the named plane with a free face, and under uniaxial stress a bar along the named direction with free sides, both by linear elasticity. Slopes are for the printed orientation under each equivalent plane or direction. The series takes at each sign the one that lowers the energy most, as if the defect could turn, and does so for the form and the saddle separately, so it gives the easiest copy of this hop, which needn't be enough for long-range travel. The barrier's slopes hold only while a strain splits the lowest form's orientations by less than kT.", "notes": ["This charge needn't be the stable one at a given Fermi level."], "host_crystal": {"space_group": "Fm-3m", "a_b_c_Å": {"r²SCAN": [4.204, 4.204, 4.204], "HSE06": [4.202, 4.202, 4.202], "PBEsol": [4.215, 4.215, 4.215]}, "volume_per_atom_Å3": {"r²SCAN": 9.29, "HSE06": 9.27, "PBEsol": 9.36}, "bulk_modulus_GPa": {"r²SCAN": 167, "HSE06": 167, "PBEsol": 157}, "elastic_constants_in_r²SCAN_GPa": {"C11": 310, "C12": 95, "C44": 157}, "band_gap_eV": {"r²SCAN": 5.69, "HSE06": 6.55, "PBEsol": 4.62}, "gap_under_pressure_meV_per_GPa": {"r²SCAN": 61.2, "HSE06": 64.5, "PBEsol": 61.0}}, "lowest_form": {"charge": 0, "net_spin_μB": 0, "structure_in_r²SCAN": {"point_group_within_0.1_Å": "mm2", "in_words": "One Pt lies between the sites, with 2 O at 1.96 Å, 2 Mg at 2.20 Å, 2 Mg at 2.52 Å and 2 Mg at 2.69 Å. The host's other largest moves are Mg by 0.72 Å, Mg by 0.72 Å, O by 0.47 Å and O by 0.47 Å.", "nearest_atoms_Å": ["Pt 0.00 0.00 0.00", "O 0.14 1.39 -1.38", "O 0.14 -1.39 1.38", "Mg 0.45 1.52 1.52", "Mg 0.45 -1.52 -1.52", "Mg -1.99 1.10 -1.09", "Mg -1.99 -1.09 1.09", "Mg 2.23 -1.06 1.06", "Mg 2.23 1.06 -1.06"]}, "Bader_charges_and_volumes_in_r²SCAN": "Pt -0.56 e and 18.8 Å³; the perfect host's Mg +1.74 e and 4.4 Å³; the perfect host's O -1.74 e and 14.1 Å³", "elastic_dipole_eV": {"r²SCAN": [29.2, 42.2, 42.2, 6.0, 0.0, 0.0], "HSE06": [29.5, 41.8, 41.8, 5.8, 0.0, 0.0], "PBEsol": [27.2, 39.8, 39.8, 6.1, 0.0, 0.0]}, "relaxation_volume_Å3": {"r²SCAN": 36.4, "HSE06": 36.2, "PBEsol": 36.3}}, "saddle": {"charge": 0, "net_spin_μB": 0, "structure_in_r²SCAN": {"point_group_within_0.1_Å": "m", "in_words": "One Pt lies between the sites, with 1 O at 1.96 Å, 3 Mg at 2.19 to 2.31 Å, 2 O at 2.23 Å and 1 Mg at 2.55 Å. One O has 3 Mg at 1.85 to 1.92 Å and 1 Pt at 1.96 Å, and lies 0.66 Å from a site of O, which in the perfect crystal has 6 neighbours at a mean 2.10 Å. The host's other largest moves are Mg by 0.88 Å, Mg by 0.37 Å and Mg by 0.37 Å.", "nearest_atoms_Å": ["O -0.44 -0.44 -0.76", "Pt 0.44 0.44 0.76", "Mg -0.12 -0.13 -2.55", "Mg -2.27 -0.12 -0.29", "Mg -0.12 -2.27 -0.29", "Mg -0.61 -0.61 2.37", "O -0.10 2.20 2.01", "O 2.20 -0.10 2.02", "Mg 2.26 -0.23 -0.49", "Mg -0.23 2.26 -0.49", "Mg 2.06 2.06 1.88"]}, "Bader_charges_and_volumes_in_r²SCAN": "Pt -0.58 e and 19.0 Å³; O -1.43 e and 11.1 Å³", "elastic_dipole_eV": {"r²SCAN": [36.2, 36.2, 42.6, -1.6, -1.6, 3.3], "HSE06": [35.8, 35.8, 42.2, -1.5, -1.5, 3.3], "PBEsol": [33.7, 33.7, 40.4, -1.8, -1.8, 3.0]}, "relaxation_volume_Å3": {"r²SCAN": 36.8, "HSE06": 36.4, "PBEsol": 36.6}}, "hop": {"largest_moves_between_its_ends": "Pt by (-0.9, 0.9, 0.0) Å", "barrier_eV": {"r²SCAN": 0.91, "HSE06": 0.88, "PBEsol": 0.86}, "migration_dipole_eV": {"r²SCAN": [-1.7, -1.7, 4.7, -1.6, -1.6, 3.3], "HSE06": [-1.9, -1.9, 4.6, -1.5, -1.5, 3.3], "PBEsol": [-1.9, -1.9, 4.8, -1.8, -1.8, 3.0]}, "migration_volume_Å3": {"r²SCAN": 0.4, "HSE06": 0.2, "PBEsol": 0.3}, "slopes_of_the_barrier": {"meV_per_%_of_biaxial_strain": {"(0 0 1)": {"r²SCAN": 64, "HSE06": 67, "PBEsol": 69}, "(0 1 0), (1 0 0)": {"r²SCAN": -40, "HSE06": -39, "PBEsol": -41}}, "meV_per_%_of_strain_under_uniaxial_stress": {"[1 1 0]": {"r²SCAN": -5, "HSE06": -2, "PBEsol": 0}, "[1 -1 0]": {"r²SCAN": 65, "HSE06": 66, "PBEsol": 64}, "[1 0 -1], [0 1 -1]": {"r²SCAN": -36, "HSE06": -34, "PBEsol": -38}, "[0 1 1], [1 0 1]": {"r²SCAN": -2, "HSE06": -3, "PBEsol": 0}}}, "classical_rates_with_an_assumed_prefactor_of_1e13_per_s": {"at_400_°C": {"log10_of_hops_per_s": {"r²SCAN": 6.2, "HSE06": 6.4, "PBEsol": 6.5}, "factor_at_1_GPa_of_pressure": {"r²SCAN": 0.96, "HSE06": 0.97, "PBEsol": 0.97}, "range_of_the_methods_in_decades": 0.3}}}, "agreement_of_the_methods": "Each of the defect's volumes and slopes has 3 methods. Of the 6 that aren't close to zero, they agree on every sign, and their range is a median 4% of the largest size.", "series_in_r²SCAN": {"hydrostatic_pressure": {"volume_change_%": [-1.5, 0.0, 1.5], "pressure_GPa": [2.58, 0.0, -2.42], "lowest_form": {"change_in_formation_energy_meV": [578, 0, -559], "mean_distance_from_Pt_to_its_2_nearest_O_Å": [1.956, 1.962, 1.968]}, "saddle": {"change_in_formation_energy_meV": [584, 0, -566], "mean_distance_from_Pt_to_its_1_nearest_O_Å": [1.952, 1.956, 1.961]}, "barrier_eV": [0.916, 0.91, 0.904]}, "biaxial_strain_on_(0 0 1)_unless_another_is_named": {"strain_%": [-2.0, -1.0, 0.0, 1.0, 2.0], "stress_GPa": [-7.88, -3.7, 0.0, 3.26, 6.12], "volume_change_per_unit_strain": 1.39, "lowest_form": {"plane": ["(0 0 1)", "(0 0 1)", null, "(1 0 0)", "(1 0 0)"], "change_in_formation_energy_meV": [768, 428, 0, -670, -1352], "mean_distance_from_Pt_to_its_2_nearest_O_Å": [1.956, 1.959, 1.962, 1.972, 1.984]}, "saddle": {"plane": ["(0 0 1)", "(0 0 1)", null, "(0 1 0)", "(0 1 0)"], "change_in_formation_energy_meV": [733, 418, 0, -586, -1212], "mean_distance_from_Pt_to_its_1_nearest_O_Å": [1.963, 1.959, 1.956, 1.965, 1.976]}, "barrier_eV": [0.875, 0.9, 0.91, 0.995, 1.051]}, "uniaxial_stress_along_[1 1 0]_unless_another_is_named": {"strain_%": [-1.0, 0.0, 1.0], "stress_GPa": [-3.4, 0.0, 3.19], "volume_change_per_unit_strain": 0.66, "lowest_form": {"direction": ["[1 1 0]", null, "[0 1 1]"], "change_in_formation_energy_meV": [210, 0, -387], "mean_distance_from_Pt_to_its_2_nearest_O_Å": [1.961, 1.962, 1.964]}, "saddle": {"direction": ["[1 -1 0]", null, "[1 0 -1]"], "change_in_formation_energy_meV": [172, 0, -290], "mean_distance_from_Pt_to_its_1_nearest_O_Å": [1.959, 1.956, 1.958]}, "barrier_eV": [0.872, 0.91, 1.007]}}, "run_times": ["r²SCAN relaxation and search for lower states of the perfect supercell, in the DFT code (160 atoms): 104 s on 8 vCPUs (AMD EPYC).", "r²SCAN relaxation and search for lower states, in the DFT code (161 atoms): 271 s on 8 vCPUs (AMD EPYC 9755).", "r²SCAN relaxations and searches for lower states under strain of the perfect supercell, in the DFT code, 8 runs (160 atoms): 140 to 324 s each on 8 vCPUs (AMD EPYC).", "r²SCAN relaxations and searches for lower states under strain, in the DFT code (161 atoms): 1,497 s on 8 vCPUs (Intel Xeon).", "r²SCAN saddle search and search for lower states, in the DFT code (161 atoms): 1,151 s on 8 vCPUs (AMD EPYC 9755).", "r²SCAN saddle searches and searches for lower states under strain, in the DFT code (161 atoms): 1,869 s on 8 vCPUs (AMD EPYC 9755).", "HSE06 relaxation and search for lower states of the perfect supercell, in the DFT code (160 atoms): 27 s on one H100.", "HSE06 relaxation and search for lower states, in the DFT code (161 atoms): 26 s on one H100.", "HSE06 saddle search and search for lower states, in the DFT code (161 atoms): 28 s on one H100.", "PBEsol relaxation and search for lower states of the perfect supercell, in the DFT code (160 atoms): 60 s on 8 vCPUs (AMD EPYC).", "PBEsol relaxation and search for lower states, in the DFT code (161 atoms): 149 s on 8 vCPUs (Intel Xeon).", "PBEsol saddle search and search for lower states, in the DFT code (161 atoms): 163 s on 8 vCPUs (Intel Xeon)."]}